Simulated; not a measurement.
{"material": "Cr₃Ge on O-terminated diamond(111)", "family": "contacts to diamond", "design": {"semiconductor": "diamond", "face": "(111)", "contact": "Cr3Ge", "termination": "O"}, "name": "Cr₃Ge on O-terminated diamond(111)", "semiconductor": "diamond", "semiconductor_face": "(111)", "contact": "Cr3Ge", "contact_structure": "A15", "contact_space_group": "Pm-3n", "spin": "none, so any magnetic order is left out", "terminating_element": "O", "segregated_element": null, "method": "Periodic cells of alternating semiconductor and contact, each with two interfaces and its own orientation of the contact, which takes the strain. The learned potential PET-MAD chose each cell's endings and arrangement. Our DFT code then relaxed all but the semiconductor's middle in r²SCAN (PAW, 480 eV). A barrier joins r²SCAN's Fermi level to the bulk's HSE06 band edges through the electrostatic potential in that middle, with spin–orbit coupling in the valence edge. It and the interface energy are means of the cell's two interfaces. The interface energy is against the bulk semiconductor and the strained contact, whose strain energy is the learned potential's, at the chemical potentials given, which are in the middle of any range that is left free, and against the pure element for any added atoms. That with no reservoir has each cell at the potentials that favour it least, of those that the two crystals allow. A relaxation has settled once its forces are under 0.12 eV/Å and the next step promises under 0.03 eV, or once they are under 0.35 eV/Å and two steps have gained under 0.03 eV.", "check_against_measurements": {"summary": "This method failed its comparison with measurements on such contacts. Against published hole barriers of 38 contacts on bare or terminated diamond, it was 0.62 eV off (root mean square), and 0.31 eV too high on average. The difference between two contacts or terminations was 0.66 eV off, which ties with the 0.67 eV of predicting none. Compounds and interface energies are unchecked. That comparison came before terminated faces were made to keep their order, and a rerun of most of those cases was no better. The calculated gap is 5.30 eV, against a measured 5.47 (as quoted by Baumann and Nemanich, Journal of Applied Physics 83, 2072, 1998). So these values are this method's, and aren't known to be a real contact's.", "properties": {}}, "notes": ["the interface energy includes the added atoms' binding, against their own gas or crystal, so it can be negative", "every interface is clean and at 0 K; the search lets the outer 3 to 4 Å of each crystal mix, which for a reactive metal can take up most or all of the contact, as that may be only 11 Å thick", "the search is short and can miss the lowest arrangement, and the barriers have no image lowering or band bending", "the k-mesh is shifted to leave out the zone's centre, so states at a band's very edge aren't sampled; a negative barrier means that the Fermi level lies in the band, and its size is rough", "VASP supplied the band edges' small steps from the k-mesh to the true extrema, and the spin–orbit shift", "each face has one terminating atom for each of its outer atoms, and the search favoured arrangements that keep that layer on it under the contact"], "electron_barrier_eV": 2.71, "hole_barrier_eV": 2.59, "hse06_band_gap_eV": 5.3, "interface_energy_J_per_m2": -3.73, "interface_energy_with_no_reservoir_J_per_m2": -3.69, "values_are": "means over the cells", "cells_without_a_result": 0, "barrier_standard_error_eV": 0.37, "barrier_standard_error_is": "from the 0.52 eV by which such a contact's cells usually scatter", "chemical_potentials_against_the_elements_eV": {"C": 0.0, "Cr": -0.07, "Ge": -0.22}, "cells": [{"contact_face": "(210)", "contact_strains_percent": [-0.9, -4.1], "area_angstrom2": 43.9, "formula": "C144Cr36Ge11O16", "electron_barrier_eV": 2.59, "hole_barrier_eV": 2.71, "interface_energy_J_per_m2": -3.74, "k_mesh": [6, 4, 1], "largest_force_eV_per_angstrom": 0.136, "relaxation_settled": true, "thickest_mixed_layer_angstrom": 0.0, "contact_atoms": 47, "contact_atoms_over_3.6_angstrom_from_the_semiconductors": 35, "structure_from_the_learned_potential": {"lattice_angstrom": [[0.0, 4.361, 0.0], [-10.071, 0.0, 0.0], [4.387, 1.026, 33.223]], "species": ["Cr", "Cr", "Cr", "Cr", "Cr", "Ge", "Cr", "Ge", "Ge", "Cr", "Cr", "Cr", "Cr", "Cr", "Cr", "O", "O", "O", "O", "O", "O", "O", "O", "C", "C", "C", "C", "C", "C", "C", "C", "C", "C", "C", "C", "C", "C", "C", "C", "C", "C", "C", "C", "C", "C", "C", "C", "C", "C", "C", "C", "C", "C", "C", "C", "C", "C", "C", "C", "C", "C", "C", "C", "C", "C", "C", "C", "C", "C", "C", "C", "C", "C", "C", "C", "C", "C", "C", "C", "C", "C", "C", "C", "C", "C", "C", "C", "C", "C", "C", "C", "C", "C", "C", "C", "C", "C", "C", "C", "C", "C", "C", "C", "C", "C", "C", "C", "C", "C", "C", "C", "C", "C", "C", "C", "C", "C", "C", "C", "C", "C", "C", "C", "C", "C", "C", "C", "C", "C", "C", "C", "C", "C", "C", "C", "C", "C", "C", "C", "C", "C", "C", "C", "C", "C", "C", "C", "C", "C", "C", "C", "C", "C", "C", "C", "C", "C", "C", "C", "C", "C", "C", "C", "C", "C", "C", "C", "O", "O", "O", "O", "O", "O", "O", "O", "Cr", "Cr", "Cr", "Cr", "Cr", "Cr", "Ge", "Ge", "Cr", "Ge", "Cr", "Cr", "Cr", "Cr", "Cr", "Ge", "Cr", "Cr", "Ge", "Cr", "Cr", "Cr", "Cr", "Ge", "Cr", "Cr", "Ge", "Cr", "Cr", "Cr", "Cr", "Ge"], "cartesian_positions_angstrom": [[-7.185, 2.392, -14.025], [-3.861, 0.262, -13.581], [-1.018, 3.407, -13.641], [-8.823, 0.176, -13.507], [-1.079, 1.279, -13.562], [-6.308, 0.218, -13.295], [-5.094, 2.385, -13.055], [-9.1, 2.325, -12.368], [-2.346, 4.342, -11.884], [-6.405, 2.124, -11.209], [-4.936, 4.35, -11.181], [-7.665, 4.31, -11.178], [-3.704, 2.12, -11.151], [0.0, 0.01, -11.134], [-1.229, 2.217, -11.107], [-5.035, 2.867, -9.945], [-6.295, 0.691, -9.939], [-7.578, 2.9, -9.901], [-8.812, 0.732, -9.89], [-3.764, 0.711, -9.862], [-10.057, 2.917, -9.865], [-1.249, 0.75, -9.846], [-2.516, 2.922, -9.845], [-7.553, 2.913, -8.496], [-8.814, 0.719, -8.481], [-6.295, 0.72, -8.484], [-5.031, 2.899, -8.481], [-3.776, 0.725, -8.463], [-0.007, 2.915, -8.46], [-2.514, 2.893, -8.452], [-1.244, 0.73, -8.447], [-7.555, 1.454, -7.988], [-6.292, 3.63, -7.983], [-5.034, 1.449, -7.973], [-3.775, 3.629, -7.963], [-8.814, 3.633, -7.965], [-10.066, 1.455, -7.95], [-2.511, 1.446, -7.942], [-1.258, 3.63, -7.943], [-7.556, 1.452, -6.43], [-6.288, 3.628, -6.426], [-8.808, 3.638, -6.422], [-3.781, 3.632, -6.415], [-5.04, 1.456, -6.421], [-10.061, 1.452, -6.411], [-2.516, 1.448, -6.408], [-1.26, 3.635, -6.408], [-6.298, 2.176, -5.912], [-7.546, -0.003, -5.916], [-5.038, 4.362, -5.911], [-8.81, 2.185, -5.905], [-3.776, 2.178, -5.907], [-2.519, -0.002, -5.898], [-10.068, -0.002, -5.899], [-1.253, 2.178, -5.901], [-6.298, 2.186, -4.367], [-5.037, 0.003, -4.367], [-3.782, 2.186, -4.367], [-8.808, 2.184, -4.364], [-7.551, 4.367, -4.37], [-2.526, -0.001, -4.362], [-1.256, 2.179, -4.363], [-10.071, 4.365, -4.362], [-3.779, 0.733, -3.854], [-5.04, 2.911, -3.856], [-1.264, 0.724, -3.852], [-2.517, 2.906, -3.854], [-8.811, 0.73, -3.854], [0.002, 2.91, -3.853], [-6.294, 0.732, -3.857], [-7.554, 2.914, -3.856], [-3.777, 0.727, -2.313], [-5.036, 2.907, -2.313], [-1.259, 0.727, -2.313], [-2.518, 2.907, -2.313], [-8.812, 0.727, -2.313], [0.0, 2.907, -2.313], [-6.294, 0.727, -2.313], [-7.553, 2.907, -2.313], [-2.518, 1.454, -1.799], [-3.777, 3.634, -1.799], [0.0, 1.454, -1.799], [-1.259, 3.634, -1.799], [-7.553, 1.454, -1.799], [-8.812, 3.634, -1.799], [-5.036, 1.454, -1.799], [-6.294, 3.634, -1.799], [-2.518, 1.454, -0.257], [-3.777, 3.634, -0.257], [0.0, 1.454, -0.257], [-1.259, 3.634, -0.257], [-7.553, 1.454, -0.257], [-8.812, 3.634, -0.257], [-5.036, 1.454, -0.257], [-6.294, 3.634, -0.257], [-1.259, 2.18, 0.257], [-2.518, 4.361, 0.257], [-8.812, 2.18, 0.257], [0.0, 4.361, 0.257], [-6.294, 2.18, 0.257], [-7.553, 4.361, 0.257], [-3.777, 2.18, 0.257], [-5.036, 4.361, 0.257], [-1.259, 2.18, 1.799], [-2.518, 4.361, 1.799], [-8.812, 2.18, 1.799], [0.0, 4.361, 1.799], [-6.294, 2.18, 1.799], [-7.553, 4.361, 1.799], [-3.777, 2.18, 1.799], [-5.036, 4.361, 1.799], [0.0, 2.907, 2.313], [-1.259, 0.727, 2.313], [-7.553, 2.907, 2.313], [-8.812, 0.727, 2.313], [-5.036, 2.907, 2.313], [-6.294, 0.727, 2.313], [-2.518, 2.907, 2.313], [-3.777, 0.727, 2.313], [-0.0, 2.905, 3.854], [-1.263, 0.726, 3.855], [-7.552, 2.904, 3.852], [-8.814, 0.727, 3.853], [-5.036, 2.908, 3.855], [-6.29, 0.73, 3.854], [-2.518, 2.907, 3.853], [-3.777, 0.728, 3.855], [-0.004, 1.451, 4.365], [-5.032, 1.456, 4.37], [-7.552, 1.451, 4.364], [-2.519, 1.455, 4.368], [-3.775, 3.634, 4.367], [-1.261, 3.633, 4.367], [-8.811, 3.633, 4.364], [-6.294, 3.636, 4.366], [-10.079, 1.458, 5.902], [-7.552, 1.462, 5.901], [-8.815, 3.636, 5.9], [-5.035, 1.464, 5.911], [-1.26, 3.638, 5.908], [-2.52, 1.45, 5.913], [-6.299, 3.638, 5.907], [-3.782, 3.639, 5.912], [-8.814, 2.181, 6.408], [-7.557, 0.01, 6.41], [-1.266, 2.183, 6.42], [-0.004, 4.364, 6.414], [-6.292, 2.186, 6.424], [-3.775, 2.186, 6.426], [-5.037, 4.368, 6.419], [-2.521, 4.358, 6.431], [-8.813, 2.186, 7.942], [-7.56, 0.011, 7.946], [-1.256, 2.18, 7.963], [-0.002, 0.0, 7.955], [-6.296, 2.191, 7.97], [-5.04, 0.001, 7.971], [-3.779, 2.179, 7.983], [-2.517, -0.002, 7.989], [-7.557, 2.924, 8.454], [-8.825, 0.728, 8.452], [-10.064, 2.9, 8.462], [-6.294, 0.733, 8.467], [-5.035, 2.913, 8.483], [-3.779, 0.729, 8.485], [-1.257, 0.735, 8.483], [-2.516, 2.899, 8.495], [-7.559, 2.889, 9.848], [-8.82, 0.704, 9.849], [-0.015, 2.895, 9.867], [-6.309, 0.747, 9.869], [-1.259, 0.719, 9.892], [-2.487, 2.92, 9.901], [-3.773, 0.762, 9.94], [-5.032, 2.946, 9.946], [-8.842, 3.594, 11.111], [-10.075, 1.44, 11.138], [-6.368, 3.693, 11.152], [-5.128, 1.467, 11.182], [-2.405, 1.51, 11.18], [-3.675, 3.692, 11.207], [-7.728, 1.458, 11.877], [-0.972, 3.482, 12.377], [-4.975, 3.427, 13.055], [-3.76, 1.231, 13.3], [-8.994, 0.169, 13.567], [-1.25, 1.271, 13.516], [-9.048, 2.403, 13.64], [-6.212, 1.198, 13.581], [-2.89, 3.415, 14.027], [-6.925, 3.401, 14.542], [-0.853, 3.427, 15.018], [-2.366, 1.24, 15.504], [-9.92, 1.238, 15.671], [-4.818, 2.316, 15.533], [-4.822, 0.146, 15.54], [-7.381, 1.228, 15.56], [-8.896, 3.423, 16.134], [-2.841, 3.419, 16.613], [-6.863, 3.415, 17.092], [-8.375, 1.251, 17.665], [-5.836, 1.241, 17.555], [-0.862, 2.331, 17.69], [-0.867, 0.161, 17.694], [-3.317, 1.235, 17.726], [-4.832, 3.41, 18.208], [-8.826, 3.442, 18.686]]}, "structure_relaxed_in_r2scan": {"lattice_angstrom": [[0.0, 4.361, 0.0], [-10.071, 0.0, 0.0], [4.353, 0.912, 33.32]], "species": ["Cr", "Cr", "Cr", "Cr", "Cr", "Ge", "Cr", "Ge", "Ge", "Cr", "Cr", "Cr", "Cr", "Cr", "Cr", "O", "O", "O", "O", "O", "O", "O", "O", "C", "C", "C", "C", "C", "C", "C", "C", "C", "C", "C", "C", "C", "C", "C", "C", "C", "C", "C", "C", "C", "C", "C", "C", "C", "C", "C", "C", "C", "C", "C", "C", "C", "C", "C", "C", "C", "C", "C", "C", "C", "C", "C", "C", "C", "C", "C", "C", "C", "C", "C", "C", "C", "C", "C", "C", "C", "C", "C", "C", "C", "C", "C", "C", "C", "C", "C", "C", "C", "C", "C", "C", "C", "C", "C", "C", "C", "C", "C", "C", "C", "C", "C", "C", "C", "C", "C", "C", "C", "C", "C", "C", "C", "C", "C", "C", "C", "C", "C", "C", "C", "C", "C", "C", "C", "C", "C", "C", "C", "C", "C", "C", "C", "C", "C", "C", "C", "C", "C", "C", "C", "C", "C", "C", "C", "C", "C", "C", "C", "C", "C", "C", "C", "C", "C", "C", "C", "C", "C", "C", "C", "C", "C", "C", "O", "O", "O", "O", "O", "O", "O", "O", "Cr", "Cr", "Cr", "Cr", "Cr", "Cr", "Ge", "Ge", "Cr", "Ge", "Cr", "Cr", "Cr", "Cr", "Cr", "Ge", "Cr", "Cr", "Ge", "Cr", "Cr", "Cr", "Cr", "Ge", "Cr", "Cr", "Ge", "Cr", "Cr", "Cr", "Cr", "Ge"], "cartesian_positions_angstrom": [[-7.166, 2.475, -14.069], [-3.871, 0.365, -13.662], [-1.049, 3.42, -13.688], [-8.805, 0.233, -13.559], [-1.138, 1.343, -13.596], [-6.323, 0.303, -13.318], [-5.088, 2.459, -13.111], [-9.105, 2.381, -12.444], [-2.399, 4.329, -11.941], [-6.37, 2.142, -11.19], [-4.94, 4.347, -11.187], [-7.676, 4.309, -11.17], [-3.672, 2.121, -11.115], [0.018, 0.021, -11.155], [-1.265, 2.237, -11.097], [-5.033, 2.873, -9.916], [-6.298, 0.684, -9.929], [-7.574, 2.897, -9.888], [-8.814, 0.753, -9.884], [-3.764, 0.713, -9.85], [-10.065, 2.935, -9.863], [-1.245, 0.755, -9.854], [-2.513, 2.933, -9.821], [-7.556, 2.908, -8.504], [-8.815, 0.722, -8.497], [-6.296, 0.72, -8.496], [-5.034, 2.902, -8.484], [-3.778, 0.727, -8.471], [-0.011, 2.923, -8.48], [-2.512, 2.898, -8.452], [-1.246, 0.74, -8.472], [-7.554, 1.45, -7.988], [-6.296, 3.631, -7.983], [-5.039, 1.45, -7.973], [-3.778, 3.631, -7.961], [-8.813, 3.636, -7.97], [-10.067, 1.461, -7.963], [-2.515, 1.451, -7.946], [-1.258, 3.642, -7.948], [-7.551, 1.454, -6.433], [-6.295, 3.636, -6.43], [-8.813, 3.634, -6.428], [-3.782, 3.633, -6.418], [-5.042, 1.454, -6.424], [-10.067, 1.458, -6.422], [-2.518, 1.451, -6.412], [-1.26, 3.638, -6.414], [-6.296, 2.182, -5.915], [-7.555, 0.0, -5.917], [-5.039, 4.361, -5.91], [-8.81, 2.182, -5.913], [-3.78, 2.179, -5.907], [-2.52, 0.0, -5.901], [-10.07, 0.003, -5.907], [-1.257, 2.182, -5.904], [-6.295, 2.179, -4.371], [-5.037, -0.002, -4.368], [-3.779, 2.177, -4.367], [-8.808, 2.179, -4.371], [-7.551, 4.359, -4.372], [-2.517, -0.004, -4.364], [-1.256, 2.18, -4.366], [-10.068, 4.36, -4.367], [-3.776, 0.724, -3.854], [-5.037, 2.904, -3.855], [-1.257, 0.726, -3.854], [-2.518, 2.903, -3.854], [-8.809, 0.726, -3.856], [0.003, 2.905, -3.855], [-6.294, 0.726, -3.856], [-7.552, 2.905, -3.856], [-3.777, 0.727, -2.313], [-5.036, 2.907, -2.313], [-1.259, 0.727, -2.313], [-2.518, 2.907, -2.313], [-8.812, 0.727, -2.313], [0.0, 2.907, -2.313], [-6.294, 0.727, -2.313], [-7.553, 2.907, -2.313], [-2.518, 1.454, -1.799], [-3.777, 3.634, -1.799], [0.0, 1.454, -1.799], [-1.259, 3.634, -1.799], [-7.553, 1.454, -1.799], [-8.812, 3.634, -1.799], [-5.036, 1.454, -1.799], [-6.294, 3.634, -1.799], [-2.518, 1.454, -0.257], [-3.777, 3.634, -0.257], [0.0, 1.454, -0.257], [-1.259, 3.634, -0.257], [-7.553, 1.454, -0.257], [-8.812, 3.634, -0.257], [-5.036, 1.454, -0.257], [-6.294, 3.634, -0.257], [-1.259, 2.18, 0.257], [-2.518, 4.361, 0.257], [-8.812, 2.18, 0.257], [0.0, 4.361, 0.257], [-6.294, 2.18, 0.257], [-7.553, 4.361, 0.257], [-3.777, 2.18, 0.257], [-5.036, 4.361, 0.257], [-1.259, 2.18, 1.799], [-2.518, 4.361, 1.799], [-8.812, 2.18, 1.799], [0.0, 4.361, 1.799], [-6.294, 2.18, 1.799], [-7.553, 4.361, 1.799], [-3.777, 2.18, 1.799], [-5.036, 4.361, 1.799], [0.0, 2.907, 2.313], [-1.259, 0.727, 2.313], [-7.553, 2.907, 2.313], [-8.812, 0.727, 2.313], [-5.036, 2.907, 2.313], [-6.294, 0.727, 2.313], [-2.518, 2.907, 2.313], [-3.777, 0.727, 2.313], [-0.005, 2.909, 3.854], [-1.259, 0.727, 3.855], [-7.554, 2.911, 3.853], [-8.813, 0.727, 3.854], [-5.033, 2.908, 3.855], [-6.294, 0.728, 3.854], [-2.52, 2.907, 3.856], [-3.776, 0.728, 3.856], [-0.001, 1.455, 4.368], [-5.034, 1.454, 4.369], [-7.553, 1.457, 4.364], [-2.518, 1.454, 4.371], [-3.775, 3.636, 4.371], [-1.264, 3.635, 4.37], [-8.816, 3.634, 4.367], [-6.291, 3.635, 4.367], [-10.072, 1.448, 5.908], [-7.552, 1.451, 5.901], [-8.813, 3.633, 5.905], [-5.033, 1.452, 5.911], [-1.262, 3.63, 5.912], [-2.517, 1.454, 5.916], [-6.289, 3.634, 5.907], [-3.771, 3.631, 5.915], [-8.811, 2.176, 6.414], [-7.551, 0.0, 6.416], [-1.258, 2.178, 6.429], [-0.006, 4.354, 6.422], [-6.29, 2.181, 6.419], [-3.777, 2.177, 6.431], [-5.026, 4.358, 6.424], [-2.518, 4.362, 6.435], [-8.813, 2.172, 7.949], [-7.556, 0.003, 7.95], [-1.258, 2.179, 7.972], [-0.004, -0.007, 7.963], [-6.293, 2.183, 7.962], [-5.031, 0.005, 7.973], [-3.775, 2.185, 7.983], [-2.518, 0.004, 7.989], [-7.558, 2.915, 8.454], [-8.825, 0.713, 8.473], [-10.06, 2.892, 8.48], [-6.292, 0.726, 8.473], [-5.037, 2.914, 8.484], [-3.774, 0.735, 8.497], [-1.256, 0.733, 8.498], [-2.515, 2.908, 8.506], [-7.558, 2.881, 9.822], [-8.826, 0.7, 9.855], [-0.005, 2.879, 9.863], [-6.306, 0.741, 9.853], [-1.256, 0.7, 9.885], [-2.496, 2.919, 9.889], [-3.772, 0.769, 9.93], [-5.038, 2.942, 9.916], [-8.806, 3.578, 11.098], [-10.09, 1.434, 11.156], [-6.399, 3.693, 11.118], [-5.129, 1.469, 11.189], [-2.393, 1.506, 11.17], [-3.701, 3.673, 11.191], [-7.676, 1.482, 11.939], [-0.963, 3.443, 12.444], [-4.979, 3.369, 13.111], [-3.744, 1.164, 13.32], [-8.933, 0.12, 13.601], [-1.264, 1.232, 13.561], [-9.017, 2.406, 13.688], [-6.198, 1.106, 13.66], [-2.902, 3.354, 14.072], [-6.916, 3.33, 14.605], [-0.869, 3.381, 15.069], [-2.39, 1.196, 15.549], [-9.939, 1.192, 15.679], [-4.835, 2.244, 15.595], [-4.849, 0.084, 15.609], [-7.387, 1.171, 15.63], [-8.914, 3.383, 16.158], [-2.858, 3.37, 16.661], [-6.872, 3.357, 17.163], [-8.399, 1.209, 17.69], [-5.848, 1.189, 17.642], [-0.866, 2.296, 17.713], [-0.881, 0.135, 17.726], [-3.325, 1.183, 17.773], [-4.847, 3.359, 18.253], [-8.87, 3.412, 18.716]]}}, {"contact_face": "(110)", "contact_strains_percent": [-2.1, -4.1], "area_angstrom2": 54.9, "formula": "C200Cr51Ge16O20", "electron_barrier_eV": 2.83, "hole_barrier_eV": 2.47, "interface_energy_J_per_m2": -3.72, "rough_electron_barriers_at_the_semiconductors_upper_and_lower_faces_from_the_field_in_its_middle_eV": [2.9, 2.76], "k_mesh": [6, 2, 1], "largest_force_eV_per_angstrom": 0.327, "relaxation_settled": true, "thickest_mixed_layer_angstrom": 0.0, "contact_atoms": 67, "contact_atoms_over_3.6_angstrom_from_the_semiconductors": 52, "structure_from_the_learned_potential": {"lattice_angstrom": [[0.0, 4.361, 0.0], [-12.589, 0.0, 0.0], [2.312, -0.029, 37.103]], "species": ["Cr", "Cr", "Cr", "Cr", "Cr", "Cr", "Cr", "Cr", "Ge", "Ge", "Ge", "Ge", "Cr", "Cr", "Cr", "Cr", "Cr", "Cr", "Cr", "Cr", "O", "O", "O", "O", "O", "O", "O", "O", "O", "O", "C", "C", "C", "C", "C", "C", "C", "C", "C", "C", "C", "C", "C", "C", "C", "C", "C", "C", "C", "C", "C", "C", "C", "C", "C", "C", "C", "C", "C", "C", "C", "C", "C", "C", "C", "C", "C", "C", "C", "C", "C", "C", "C", "C", "C", "C", "C", "C", "C", "C", "C", "C", "C", "C", "C", "C", "C", "C", "C", "C", "C", "C", "C", "C", "C", "C", "C", "C", "C", "C", "C", "C", "C", "C", "C", "C", "C", "C", "C", "C", "C", "C", "C", "C", "C", "C", "C", "C", "C", "C", "C", "C", "C", "C", "C", "C", "C", "C", "C", "C", "C", "C", "C", "C", "C", "C", "C", "C", "C", "C", "C", "C", "C", "C", "C", "C", "C", "C", "C", "C", "C", "C", "C", "C", "C", "C", "C", "C", "C", "C", "C", "C", "C", "C", "C", "C", "C", "C", "C", "C", "C", "C", "C", "C", "C", "C", "C", "C", "C", "C", "C", "C", "C", "C", "C", "C", "C", "C", "C", "C", "C", "C", "C", "C", "C", "C", "C", "C", "C", "C", "C", "C", "C", "C", "C", "C", "C", "C", "C", "C", "C", "C", "C", "C", "C", "C", "C", "C", "C", "C", "C", "C", "C", "C", "C", "C", "C", "C", "C", "C", "O", "O", "O", "O", "O", "O", "O", "O", "O", "O", "Cr", "Cr", "Cr", "Cr", "Cr", "Cr", "Cr", "Ge", "Ge", "Ge", "Ge", "Cr", "Cr", "Cr", "Cr", "Cr", "Cr", "Cr", "Cr", "Cr", "Cr", "Cr", "Cr", "Ge", "Ge", "Ge", "Ge", "Cr", "Cr", "Cr", "Cr", "Cr", "Cr", "Cr", "Cr", "Cr", "Cr", "Cr", "Cr", "Ge", "Ge", "Ge", "Ge", "Cr", "Cr", "Cr", "Cr"], "cartesian_positions_angstrom": [[-8.919, 1.669, -16.537], [-8.888, 3.93, -16.473], [-2.706, 3.875, -16.342], [-2.693, 1.707, -16.267], [-5.041, 0.713, -15.475], [-11.269, 0.58, -15.482], [-6.749, 2.911, -15.461], [-0.313, 2.651, -15.409], [-10.383, 2.764, -14.988], [-1.134, 0.426, -14.757], [-4.278, 2.974, -14.681], [-7.575, 0.849, -14.611], [-3.201, 0.911, -13.49], [-2.134, 2.896, -13.349], [-5.322, 1.41, -13.189], [-6.355, 3.641, -13.18], [-8.807, 3.626, -13.178], [-12.484, 1.606, -13.166], [-10.02, 1.445, -13.109], [-11.421, 3.732, -13.119], [-3.788, 2.148, -12.033], [-2.488, 4.313, -12.032], [-5.057, 4.345, -11.94], [-1.179, 2.195, -11.928], [-0.019, 0.063, -11.906], [-6.394, 2.205, -11.905], [-7.587, 0.013, -11.904], [-8.799, 2.194, -11.899], [-10.073, 4.349, -11.888], [-11.268, 2.216, -11.863], [-2.522, 4.344, -10.599], [-3.784, 2.155, -10.586], [-5.056, 4.356, -10.541], [-1.25, 2.182, -10.532], [-6.314, 2.184, -10.512], [-12.585, 0.022, -10.509], [-7.568, 4.351, -10.506], [-8.813, 2.188, -10.495], [-10.07, 0.002, -10.456], [-11.316, 2.191, -10.448], [-3.782, 0.714, -10.06], [-2.523, 2.897, -10.063], [-5.042, 2.898, -10.038], [-1.266, 0.723, -10.027], [-6.306, 0.722, -10.01], [-12.587, 2.919, -9.993], [-8.812, 0.732, -9.984], [-11.331, 0.732, -9.969], [-7.562, 2.909, -9.979], [-10.063, 2.912, -9.958], [-3.77, 0.728, -8.496], [-2.528, 2.908, -8.498], [-5.027, 2.899, -8.487], [-1.266, 0.72, -8.478], [-6.3, 0.724, -8.468], [-12.59, 2.913, -8.454], [-11.336, 0.73, -8.436], [-8.812, 0.729, -8.444], [-7.552, 2.911, -8.449], [-10.07, 2.91, -8.43], [-3.778, 3.637, -7.976], [-2.515, 1.456, -7.974], [-5.037, 1.447, -7.971], [-1.269, 3.63, -7.963], [-6.285, 3.63, -7.956], [-0.012, 1.457, -7.946], [-7.553, 1.458, -7.941], [-11.331, 3.637, -7.931], [-10.071, 1.453, -7.928], [-8.81, 3.636, -7.929], [-5.03, 1.455, -6.425], [-3.777, 3.632, -6.428], [-2.521, 1.454, -6.425], [-1.267, 3.634, -6.418], [-12.595, 1.455, -6.408], [-6.288, 3.631, -6.416], [-11.332, 3.636, -6.4], [-7.553, 1.452, -6.406], [-10.073, 1.456, -6.396], [-8.811, 3.636, -6.398], [-3.774, 2.181, -5.908], [-2.524, 4.361, -5.91], [-1.266, 2.181, -5.905], [-5.032, 0.001, -5.911], [-11.335, 2.183, -5.889], [-6.292, 2.177, -5.903], [-0.005, -0.0, -5.898], [-7.55, -0.002, -5.896], [-8.812, 2.181, -5.888], [-10.071, 4.363, -5.888], [-1.264, 2.185, -4.367], [-11.334, 2.181, -4.356], [-2.522, 0.0, -4.37], [-3.779, 2.178, -4.368], [-5.034, 0.001, -4.371], [-6.292, 2.18, -4.366], [-7.55, 0.0, -4.362], [-8.809, 2.182, -4.358], [-0.006, -0.002, -4.362], [-10.071, -0.002, -4.359], [-3.778, 0.723, -3.852], [-5.035, 2.908, -3.854], [-1.263, 0.729, -3.854], [-2.524, 2.907, -3.853], [-11.332, 0.725, -3.85], [-0.005, 2.907, -3.849], [-8.811, 0.728, -3.849], [-10.072, 2.908, -3.848], [-6.292, 0.727, -3.852], [-7.55, 2.909, -3.849], [-3.777, 0.727, -2.313], [-5.036, 2.907, -2.313], [-1.259, 0.727, -2.313], [-2.518, 2.907, -2.313], [-11.33, 0.727, -2.313], [0.0, 2.907, -2.313], [-8.812, 0.727, -2.313], [-10.071, 2.907, -2.313], [-6.294, 0.727, -2.313], [-7.553, 2.907, -2.313], [-2.518, 1.454, -1.799], [-3.777, 3.634, -1.799], [0.0, 1.454, -1.799], [-1.259, 3.634, -1.799], [-10.071, 1.454, -1.799], [-11.33, 3.634, -1.799], [-7.553, 1.454, -1.799], [-8.812, 3.634, -1.799], [-5.036, 1.454, -1.799], [-6.294, 3.634, -1.799], [-2.518, 1.454, -0.257], [-3.777, 3.634, -0.257], [0.0, 1.454, -0.257], [-1.259, 3.634, -0.257], [-10.071, 1.454, -0.257], [-11.33, 3.634, -0.257], [-7.553, 1.454, -0.257], [-8.812, 3.634, -0.257], [-5.036, 1.454, -0.257], [-6.294, 3.634, -0.257], [-1.259, 2.18, 0.257], [-2.518, 4.361, 0.257], [-11.33, 2.18, 0.257], [0.0, 4.361, 0.257], [-8.812, 2.18, 0.257], [-10.071, 4.361, 0.257], [-6.294, 2.18, 0.257], [-7.553, 4.361, 0.257], [-3.777, 2.18, 0.257], [-5.036, 4.361, 0.257], [-1.259, 2.18, 1.799], [-2.518, 4.361, 1.799], [-11.33, 2.18, 1.799], [0.0, 4.361, 1.799], [-8.812, 2.18, 1.799], [-10.071, 4.361, 1.799], [-6.294, 2.18, 1.799], [-7.553, 4.361, 1.799], [-3.777, 2.18, 1.799], [-5.036, 4.361, 1.799], [0.0, 2.907, 2.313], [-1.259, 0.727, 2.313], [-10.071, 2.907, 2.313], [-11.33, 0.727, 2.313], [-7.553, 2.907, 2.313], [-8.812, 0.727, 2.313], [-5.036, 2.907, 2.313], [-6.294, 0.727, 2.313], [-2.518, 2.907, 2.313], [-3.777, 0.727, 2.313], [-0.002, 2.907, 3.848], [-1.261, 0.731, 3.851], [-10.07, 2.903, 3.85], [-11.33, 0.727, 3.85], [-7.556, 2.904, 3.849], [-8.809, 0.725, 3.849], [-5.036, 2.908, 3.854], [-6.294, 0.726, 3.852], [-2.518, 2.907, 3.852], [-3.78, 0.725, 3.854], [-11.332, 3.634, 4.357], [-0.001, 1.454, 4.361], [-5.036, 1.453, 4.37], [-10.07, 1.452, 4.361], [-2.522, 1.454, 4.366], [-6.297, 3.63, 4.365], [-3.775, 3.631, 4.37], [-8.812, 3.633, 4.365], [-1.26, 3.638, 4.362], [-7.55, 1.451, 4.367], [-11.33, 3.634, 5.89], [-0.006, 1.455, 5.897], [-8.818, 3.631, 5.898], [-10.076, 1.458, 5.893], [-6.295, 3.63, 5.902], [-5.031, 1.453, 5.909], [-2.51, 1.452, 5.906], [-1.255, 3.637, 5.901], [-3.773, 3.634, 5.91], [-7.551, 1.444, 5.901], [-10.078, 0.005, 6.4], [-12.584, 0.003, 6.41], [-8.81, 2.177, 6.401], [-7.556, 4.349, 6.417], [-5.034, 4.356, 6.421], [-11.341, 2.182, 6.408], [-2.508, 4.36, 6.426], [-6.297, 2.176, 6.418], [-3.767, 2.177, 6.422], [-1.258, 2.187, 6.422], [-10.078, 0.003, 7.931], [-8.82, 2.175, 7.934], [-12.587, 0.02, 7.952], [-11.336, 2.19, 7.948], [-7.561, -0.018, 7.957], [-5.032, 4.35, 7.963], [-2.502, -0.001, 7.976], [-6.304, 2.163, 7.962], [-1.249, 2.192, 7.964], [-3.771, 2.176, 7.966], [-10.074, 2.911, 8.441], [-8.825, 0.724, 8.446], [-5.042, 2.886, 8.458], [-3.764, 0.716, 8.464], [-6.299, 0.708, 8.469], [-11.328, 0.732, 8.464], [-7.566, 2.885, 8.476], [-1.239, 0.754, 8.485], [-12.591, 2.94, 8.475], [-2.505, 2.899, 8.491], [-10.115, 2.899, 9.83], [-8.82, 0.699, 9.839], [-3.718, 0.671, 9.874], [-6.31, 0.675, 9.886], [-11.306, 0.749, 9.881], [-1.202, 0.8, 9.899], [-12.588, 2.99, 9.889], [-5.048, 2.845, 9.896], [-7.591, 2.877, 9.894], [-2.496, 2.901, 9.913], [-4.991, 0.034, 11.062], [-8.926, 2.171, 11.085], [-10.058, 4.329, 11.093], [-3.702, 2.085, 11.134], [-12.529, 0.093, 11.158], [-6.474, 2.048, 11.161], [-1.19, 2.284, 11.176], [-11.358, 2.609, 12.423], [-2.082, 0.397, 12.478], [-7.971, 0.488, 12.551], [-5.149, 2.876, 12.901], [-10.595, 0.511, 13.299], [-8.834, 2.752, 13.35], [-2.701, 2.652, 13.374], [-4.429, 0.67, 13.416], [-0.393, 1.608, 14.08], [-0.342, 3.815, 14.111], [-6.675, 1.688, 14.377], [-6.696, 3.902, 14.436], [-2.723, 0.576, 14.952], [-9.034, 0.594, 14.955], [-4.236, 2.789, 15.106], [-10.581, 2.76, 14.881], [-1.889, 2.756, 15.806], [-8.305, 2.766, 15.898], [-11.385, 0.58, 15.768], [-5.029, 0.609, 15.911], [-1.122, 0.573, 16.66], [-7.443, 0.589, 16.697], [-12.156, 2.755, 16.652], [-5.88, 2.779, 16.71], [-9.864, 3.855, 17.474], [-3.448, 3.871, 17.493], [-9.858, 1.658, 17.48], [-3.45, 1.684, 17.49], [-12.169, 0.569, 18.279], [-5.873, 0.6, 18.29], [-1.139, 2.774, 18.291], [-7.44, 2.761, 18.293], [-11.396, 2.742, 19.168], [-5.012, 2.787, 19.08], [-8.275, 0.566, 19.094], [-1.922, 0.605, 19.153], [-10.56, 0.555, 20.013], [-4.277, 0.612, 20.009], [-9.06, 2.741, 19.923], [-2.736, 2.788, 20.025]]}, "structure_relaxed_in_r2scan": {"lattice_angstrom": [[0.0, 4.361, 0.0], [-12.589, 0.0, 0.0], [2.316, -0.091, 37.239]], "species": ["Cr", "Cr", "Cr", "Cr", "Cr", "Cr", "Cr", "Cr", "Ge", "Ge", "Ge", "Ge", "Cr", "Cr", "Cr", "Cr", "Cr", "Cr", "Cr", "Cr", "O", "O", "O", "O", "O", "O", "O", "O", "O", "O", "C", "C", "C", "C", "C", "C", "C", "C", "C", "C", "C", "C", "C", "C", "C", "C", "C", "C", "C", "C", "C", "C", "C", "C", "C", "C", "C", "C", "C", "C", "C", "C", "C", "C", "C", "C", "C", "C", "C", "C", "C", "C", "C", "C", "C", "C", "C", "C", "C", "C", "C", "C", "C", "C", "C", "C", "C", "C", "C", "C", "C", "C", "C", "C", "C", "C", "C", "C", "C", "C", "C", "C", "C", "C", "C", "C", "C", "C", "C", "C", "C", "C", "C", "C", "C", "C", "C", "C", "C", "C", "C", "C", "C", "C", "C", "C", "C", "C", "C", "C", "C", "C", "C", "C", "C", "C", "C", "C", "C", "C", "C", "C", "C", "C", "C", "C", "C", "C", "C", "C", "C", "C", "C", "C", "C", "C", "C", "C", "C", "C", "C", "C", "C", "C", "C", "C", "C", "C", "C", "C", "C", "C", "C", "C", "C", "C", "C", "C", "C", "C", "C", "C", "C", "C", "C", "C", "C", "C", "C", "C", "C", "C", "C", "C", "C", "C", "C", "C", "C", "C", "C", "C", "C", "C", "C", "C", "C", "C", "C", "C", "C", "C", "C", "C", "C", "C", "C", "C", "C", "C", "C", "C", "C", "C", "C", "C", "C", "C", "C", "C", "O", "O", "O", "O", "O", "O", "O", "O", "O", "O", "Cr", "Cr", "Cr", "Cr", "Cr", "Cr", "Cr", "Ge", "Ge", "Ge", "Ge", "Cr", "Cr", "Cr", "Cr", "Cr", "Cr", "Cr", "Cr", "Cr", "Cr", "Cr", "Cr", "Ge", "Ge", "Ge", "Ge", "Cr", "Cr", "Cr", "Cr", "Cr", "Cr", "Cr", "Cr", "Cr", "Cr", "Cr", "Cr", "Ge", "Ge", "Ge", "Ge", "Cr", "Cr", "Cr", "Cr"], "cartesian_positions_angstrom": [[-8.907, 1.691, -16.533], [-8.883, 3.962, -16.48], [-2.712, 3.906, -16.424], [-2.704, 1.764, -16.306], [-5.007, 0.722, -15.477], [-11.296, 0.588, -15.508], [-6.745, 2.912, -15.558], [-0.335, 2.719, -15.467], [-10.41, 2.768, -15.024], [-1.158, 0.494, -14.814], [-4.274, 2.976, -14.72], [-7.51, 0.821, -14.672], [-3.184, 0.968, -13.495], [-2.052, 2.862, -13.433], [-5.338, 1.425, -13.196], [-6.356, 3.629, -13.161], [-8.778, 3.637, -13.195], [-12.474, 1.636, -13.184], [-9.996, 1.439, -13.118], [-11.407, 3.724, -13.127], [-3.828, 2.145, -12.016], [-2.496, 4.297, -12.056], [-5.053, 4.349, -11.941], [-1.194, 2.194, -11.932], [-0.013, 0.068, -11.916], [-6.403, 2.207, -11.891], [-7.576, 0.02, -11.903], [-8.78, 2.192, -11.906], [-10.056, 4.338, -11.894], [-11.254, 2.211, -11.874], [-2.522, 4.338, -10.636], [-3.789, 2.148, -10.61], [-5.054, 4.357, -10.556], [-1.248, 2.181, -10.556], [-6.311, 2.186, -10.52], [-12.58, 0.019, -10.535], [-7.563, 4.351, -10.523], [-8.808, 2.187, -10.517], [-10.065, 0.003, -10.48], [-11.312, 2.191, -10.474], [-3.778, 0.712, -10.073], [-2.523, 2.895, -10.084], [-5.04, 2.9, -10.045], [-1.263, 0.722, -10.049], [-6.303, 0.724, -10.016], [-12.583, 2.915, -10.013], [-8.812, 0.73, -9.999], [-11.325, 0.732, -9.989], [-7.56, 2.911, -9.987], [-10.061, 2.913, -9.976], [-3.77, 0.72, -8.512], [-2.522, 2.906, -8.516], [-5.031, 2.909, -8.496], [-1.264, 0.725, -8.498], [-6.291, 0.726, -8.478], [-12.588, 2.912, -8.475], [-11.326, 0.729, -8.456], [-8.811, 0.731, -8.459], [-7.555, 2.905, -8.46], [-10.064, 2.912, -8.448], [-3.773, 3.632, -7.987], [-2.518, 1.452, -7.99], [-5.027, 1.454, -7.984], [-1.263, 3.634, -7.982], [-6.294, 3.633, -7.963], [-0.002, 1.455, -7.964], [-7.549, 1.451, -7.953], [-11.33, 3.635, -7.949], [-10.069, 1.457, -7.942], [-8.807, 3.638, -7.942], [-5.029, 1.451, -6.436], [-3.774, 3.635, -6.436], [-2.517, 1.455, -6.437], [-1.262, 3.636, -6.434], [-12.59, 1.458, -6.421], [-6.289, 3.633, -6.421], [-11.33, 3.64, -6.414], [-7.548, 1.455, -6.416], [-10.069, 1.46, -6.408], [-8.809, 3.637, -6.409], [-3.774, 2.181, -5.921], [-2.518, 4.362, -5.919], [-1.261, 2.183, -5.916], [-5.032, 0.0, -5.912], [-11.33, 2.187, -5.902], [-6.286, 2.179, -5.91], [-0.003, 0.003, -5.91], [-7.549, 0.002, -5.903], [-8.807, 2.182, -5.897], [-10.069, 4.366, -5.9], [-1.26, 2.18, -4.371], [-11.329, 2.182, -4.363], [-2.518, 0.002, -4.372], [-3.773, 2.183, -4.374], [-5.033, 0.002, -4.367], [-6.29, 2.184, -4.368], [-7.552, 0.004, -4.365], [-8.808, 2.182, -4.36], [-0.003, -0.002, -4.368], [-10.075, 0.002, -4.363], [-3.775, 0.73, -3.857], [-5.031, 2.908, -3.856], [-1.259, 0.727, -3.856], [-2.516, 2.908, -3.857], [-11.334, 0.729, -3.852], [-0.0, 2.906, -3.854], [-8.814, 0.728, -3.851], [-10.068, 2.91, -3.851], [-6.293, 0.73, -3.855], [-7.55, 2.912, -3.852], [-3.777, 0.727, -2.313], [-5.036, 2.907, -2.313], [-1.259, 0.727, -2.313], [-2.518, 2.907, -2.313], [-11.33, 0.727, -2.313], [0.0, 2.907, -2.313], [-8.812, 0.727, -2.313], [-10.071, 2.907, -2.313], [-6.294, 0.727, -2.313], [-7.553, 2.907, -2.313], [-2.518, 1.454, -1.799], [-3.777, 3.634, -1.799], [0.0, 1.454, -1.799], [-1.259, 3.634, -1.799], [-10.071, 1.454, -1.799], [-11.33, 3.634, -1.799], [-7.553, 1.454, -1.799], [-8.812, 3.634, -1.799], [-5.036, 1.454, -1.799], [-6.294, 3.634, -1.799], [-2.518, 1.454, -0.257], [-3.777, 3.634, -0.257], [0.0, 1.454, -0.257], [-1.259, 3.634, -0.257], [-10.071, 1.454, -0.257], [-11.33, 3.634, -0.257], [-7.553, 1.454, -0.257], [-8.812, 3.634, -0.257], [-5.036, 1.454, -0.257], [-6.294, 3.634, -0.257], [-1.259, 2.18, 0.257], [-2.518, 4.361, 0.257], [-11.33, 2.18, 0.257], [0.0, 4.361, 0.257], [-8.812, 2.18, 0.257], [-10.071, 4.361, 0.257], [-6.294, 2.18, 0.257], [-7.553, 4.361, 0.257], [-3.777, 2.18, 0.257], [-5.036, 4.361, 0.257], [-1.259, 2.18, 1.799], [-2.518, 4.361, 1.799], [-11.33, 2.18, 1.799], [0.0, 4.361, 1.799], [-8.812, 2.18, 1.799], [-10.071, 4.361, 1.799], [-6.294, 2.18, 1.799], [-7.553, 4.361, 1.799], [-3.777, 2.18, 1.799], [-5.036, 4.361, 1.799], [0.0, 2.907, 2.313], [-1.259, 0.727, 2.313], [-10.071, 2.907, 2.313], [-11.33, 0.727, 2.313], [-7.553, 2.907, 2.313], [-8.812, 0.727, 2.313], [-5.036, 2.907, 2.313], [-6.294, 0.727, 2.313], [-2.518, 2.907, 2.313], [-3.777, 0.727, 2.313], [-0.001, 2.91, 3.852], [-1.262, 0.729, 3.854], [-10.071, 2.911, 3.851], [-11.33, 0.732, 3.851], [-7.548, 2.904, 3.853], [-8.809, 0.726, 3.852], [-5.035, 2.906, 3.855], [-6.289, 0.725, 3.855], [-2.519, 2.908, 3.856], [-3.775, 0.723, 3.856], [-11.332, 3.639, 4.362], [-0.004, 1.456, 4.366], [-5.031, 1.453, 4.372], [-10.069, 1.457, 4.362], [-2.52, 1.455, 4.371], [-6.292, 3.632, 4.37], [-3.778, 3.632, 4.372], [-8.807, 3.632, 4.364], [-1.26, 3.636, 4.368], [-7.548, 1.45, 4.367], [-11.332, 3.639, 5.902], [-0.007, 1.457, 5.907], [-8.812, 3.632, 5.904], [-10.071, 1.456, 5.901], [-6.293, 3.631, 5.913], [-5.034, 1.447, 5.917], [-2.516, 1.453, 5.917], [-1.258, 3.637, 5.911], [-3.772, 3.631, 5.918], [-7.549, 1.449, 5.909], [-10.073, 0.003, 6.413], [-12.589, 0.006, 6.423], [-8.81, 2.178, 6.416], [-7.553, 4.355, 6.425], [-5.033, 4.352, 6.432], [-11.337, 2.184, 6.411], [-2.511, 4.36, 6.434], [-6.293, 2.176, 6.427], [-3.775, 2.178, 6.433], [-1.26, 2.187, 6.431], [-10.073, 0.006, 7.944], [-8.816, 2.174, 7.949], [-12.587, 0.019, 7.964], [-11.334, 2.195, 7.953], [-7.556, -0.01, 7.97], [-5.031, 4.342, 7.978], [-2.505, 0.002, 7.981], [-6.299, 2.161, 7.974], [-1.251, 2.198, 7.975], [-3.772, 2.172, 7.979], [-10.071, 2.916, 8.457], [-8.825, 0.724, 8.47], [-5.042, 2.879, 8.487], [-3.769, 0.714, 8.483], [-6.29, 0.708, 8.494], [-11.326, 0.737, 8.471], [-7.563, 2.887, 8.485], [-1.239, 0.757, 8.504], [-12.59, 2.941, 8.498], [-2.511, 2.904, 8.502], [-10.106, 2.913, 9.838], [-8.815, 0.709, 9.848], [-3.725, 0.678, 9.869], [-6.295, 0.678, 9.894], [-11.306, 0.76, 9.869], [-1.219, 0.788, 9.898], [-12.577, 2.98, 9.894], [-5.067, 2.839, 9.919], [-7.6, 2.896, 9.886], [-2.504, 2.915, 9.903], [-4.974, 0.021, 11.074], [-8.896, 2.187, 11.07], [-10.079, 4.358, 11.093], [-3.711, 2.097, 11.136], [-12.53, 0.093, 11.154], [-6.493, 2.072, 11.169], [-1.226, 2.279, 11.163], [-11.349, 2.628, 12.492], [-2.034, 0.429, 12.552], [-8.056, 0.497, 12.596], [-5.128, 2.861, 12.927], [-10.634, 0.505, 13.414], [-8.852, 2.75, 13.436], [-2.671, 2.663, 13.44], [-4.408, 0.655, 13.474], [-0.363, 1.591, 14.195], [-0.338, 3.811, 14.226], [-6.679, 1.652, 14.372], [-6.708, 3.888, 14.445], [-2.723, 0.559, 15.008], [-9.039, 0.568, 15.028], [-4.246, 2.769, 15.163], [-10.582, 2.736, 14.948], [-1.892, 2.729, 15.877], [-8.288, 2.737, 15.948], [-11.375, 0.558, 15.874], [-5.047, 0.586, 15.953], [-1.139, 0.547, 16.765], [-7.455, 0.563, 16.787], [-12.152, 2.734, 16.752], [-5.866, 2.754, 16.777], [-9.845, 3.82, 17.566], [-3.459, 3.848, 17.567], [-9.833, 1.636, 17.57], [-3.462, 1.655, 17.565], [-12.176, 0.543, 18.349], [-5.854, 0.568, 18.351], [-1.14, 2.748, 18.344], [-7.453, 2.729, 18.366], [-11.4, 2.708, 19.255], [-5.036, 2.752, 19.168], [-8.248, 0.534, 19.207], [-1.932, 0.584, 19.256], [-10.562, 0.526, 20.076], [-4.274, 0.572, 20.08], [-9.049, 2.713, 19.999], [-2.748, 2.762, 20.104]]}}], "run_times": ["structure search with the learned potential PET-MAD, 4 runs (195 to 287 atoms): 912 to 1,341 s each on 16 vCPUs (Intel Xeon).", "r²SCAN relaxation in our DFT code, 2 runs (207 to 287 atoms): 720 to 1,420 s each on 16 vCPUs (AMD EPYC, Intel Xeon).", "r²SCAN single point in our DFT code, 2 runs (207 to 287 atoms): 2,032 to 2,143 s each on 16 vCPUs (AMD EPYC, Intel Xeon)."]}